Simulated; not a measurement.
{"formula": "PaIO6", "space_group": "R-3", "property": "orbital make-up of the electronic states", "method": {"name": "r²SCAN, with Löwdin's projections of the states", "program": "our DFT code", "known_error": "In our tests on 61 crystals, our DFT code and VASP agreed within 0.05 eV on a centre and 1 point on a share nine times in ten, but another choice of orbitals often changes a share by 10 to 60% of itself, and typically moves a centre by 0.1 eV, or by 0.3 for an early metal's d and 0.7 for a metal's p."}, "notes": ["Our DFT code projects the states on free atoms' orbitals, made orthogonal by Löwdin's method, and our own script averages over energy, so counts and shares are approximate.", "A shell's centre is the mean energy of the middle 80% of its filled states, over all its element's atoms, and its marks are the means around their 10% and 90% points. Its count includes its share of the bonds, so a formally empty shell has one too.", "What a shell has below the lowest energy that is counted, as in the 2s bands of N, O and F, is left out, so its count can be short.", "Energies are from the valence-band top, and states are counted down to −12 eV. A shell may have gaps between its marks, so its centre is a mean and needn't be a level. Weight in a distant band can pull a mark far out, and the centre too.", "In reality the 5f states of Pa are much changed by spin–orbit coupling and by correlation, which are left out, so their figures are only a rough guide.", "The shares of the highest filled and the lowest empty state are means over any states that are degenerate with them. Those within 0.3 eV can differ, since a flatter band nearby can outweigh that state.", "The rest of the states lies in shells that aren't named, such as most elements' outer s, or in no orbital, as between the atoms. Most metals' empty p shells aren't projected on, so their neighbours' counts and shares take in part of that weight.", "The d shell of Pa is wide enough to take in part of the neighbours' states, so its weight in the filled states can be too high.", "These states are calculated without spin–orbit coupling, which would split I 5p.", "The remaining notes are on the crystal's structure and ground state.", "Few compounds of Pa have been made, so a missing competing phase is likelier than usual.", "Where empty 5f levels set the gap, that in r²SCAN can be far narrower than a hybrid functional's, and we haven't tested it against measurement."], "structure": {"cell": {"a": 5.497, "c": 13.94}, "sites": [["Pa", "3a", 0, 0, 0], ["I", "3b", 0, 0, 0.5], ["O", "18f", 0.0255, 0.436, 0.244]], "relaxed_in": "r²SCAN", "starting_structure": "a calculated one from the Alexandria database"}, "values": {"filled_shells": {"Pa 6d": {"electrons_per_atom": 1.6, "centre_eV": -3.25, "lower_mark_eV": -7.4, "upper_mark_eV": -1.4}, "Pa 5f": {"electrons_per_atom": 1.5, "centre_eV": -1.99, "lower_mark_eV": -4.8, "upper_mark_eV": -0.6}, "I 5p": {"electrons_per_atom": 1.3, "centre_eV": -5.98, "lower_mark_eV": -6.8, "upper_mark_eV": -4.6}, "O 2p": {"electrons_per_atom": 4.7, "centre_eV": -2.07, "lower_mark_eV": -5.4, "upper_mark_eV": -0.4}}, "shares_within_0.3_eV_of_the_valence_band_top_percent": {"O 2p": 95, "Pa 5f": 2, "the rest": 2}, "shares_within_0.3_eV_of_the_conduction_band_bottom_percent": {"Pa 5f": 46, "O 2p": 25, "Pa 6d": 4, "the rest": 25}, "shares_of_the_highest_filled_state_percent": {"O 2p": 93, "Pa 5f": 3, "the rest": 5}, "shares_of_the_lowest_empty_state_percent": {"Pa 5f": 64, "O 2p": 17, "the rest": 19}}, "ground_state": {"method": "r²SCAN", "program": "our DFT code", "energy_above_hull_meV_per_atom": 2, "magnetic_order": "none"}, "run_times": {"this_property": ["Our DFT code, r²SCAN single point with density of states (8 atoms, 6×6×6 k-mesh, 12×12×12 k-mesh for the density of states): 7 s on 16 vCPUs (AMD EPYC)."]}}